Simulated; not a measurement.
{"formula": "LaRhCuAl2", "space_group": "P4/nmm", "property": "optical response and colour of a metal", "method": {"name": "r²SCAN", "program": "dft", "known_error": "In our tests on 21 metals, its reflectance near 633 nm missed the measured one by 4 percentage points in the median, but by 19 to 28 in copper, TiN and AuAl₂, and in an earlier test by 38 in VN."}, "notes": ["The spectrum is that of independent particles, without local fields or spin–orbit coupling. The free electrons' damping isn't calculated, but taken as 0.1 eV. The transitions between bands are smeared by 0.1 eV, and their lifetimes, which would smooth peaks and dips, are left out.", "A reflectance is a flat surface's at normal incidence, and the colour is that of its mirror reflection in daylight. They and ε are means over polarisations. The film is free-standing and has that mean ε, and the sunlight is AM1.5G. The sphere is far smaller than the wavelength, and a value for a range is a mean over photon energy.", "r²SCAN puts the filled d bands of Cu too high, so any transitions from them begin too low, in a true metal by some tenths of an eV. r²SCAN misplaces the f levels of La, so the transitions from or to them are unreliable.", "The lowest plasmon is taken as the first energy at which ε₁ rises through zero with an ε₂ under 2, or under 5 if that zero is sharp. The strongest peak of energy loss can lie far higher. Over 8 eV ε₁ often grazes zero, so the plasmon can be many eV wide, and another zero could have counted. Its energy hasn't been tested against measurement."], "structure": {"origin_choice": 2, "cell": {"a": 4.318, "c": 10.019}, "sites": [["La", "2c", 0.25, 0.25, 0.2446], ["Rh", "2a", 0.75, 0.25, 0], ["Cu", "2c", 0.25, 0.25, 0.63], ["Al", "2b", 0.75, 0.25, 0.5], ["Al", "2c", 0.25, 0.25, 0.8821]], "relaxed_in": "r²SCAN", "starting_structure": "a calculated one from the Open Quantum Materials Database"}, "values": {"unscreened_plasma_energy_of_free_electrons_eV": 3.94, "least_unscreened_plasma_energy_over_polarisations_eV": 3.43, "polarisation_of_plasmon_and_onset": "across c", "lowest_plasmon_eV": 13.19, "interband_onset_eV": null, "reflectance_percent": {"450 nm": 52, "550 nm": 57, "633 nm": 60, "650 nm": 60}, "permittivity_at_633_nm": {"ε1": -6.7, "ε2": 20}, "interband_ε2": {"0.5 eV": 84, "0.75 eV": 43, "1 eV": 38, "1.25 eV": 30, "1.5 eV": 23, "2 eV": 19, "3 eV": 9.3, "5 eV": 7.1}, "plasmonic_quality_−ε1/ε2_at_633_nm": 0.34, "colour_CIELAB": {"L*": 80, "a*": 0, "b*": 5, "C*": 5}, "sunlight_absorbed_by_an_opaque_piece_percent": 38, "daylight_through_a_10_nm_film_percent": 27, "width_of_hyperbolic_range_eV": 0.0, "absorption_of_a_small_sphere_in_water_um2_per_um3": {"400 to 700 nm": 21, "700 to 1350 nm": 5.2}, "mean_interband_ε2_from_800_to_2500_nm": 39}, "ground_state": {"method": "r²SCAN", "program": "dft", "energy_above_hull_meV_per_atom": 29, "magnetic_order": "none"}, "notes_on_the_results": {"notes": ["The free electrons' plasma energy is 3.94 eV (4.2 across c and 3.4 along c). The plasmon is given for light polarised across c, where the crystal conducts best. That polarisation's ε₁ first rises through zero at 3.62 eV, but with an ε₂ of 6.8 that is too damped to count as a plasmon. The lowest zero that is sharp, or has little loss, is the plasmon at 13.19 eV.", "Up to 8 eV, the mean ε₂ of the transitions between bands has a local peak of 10 at 4.5 eV. For light polarised across c, the ε₂ of the transitions between bands is already over 1 at 0.3 eV, the lowest energy that is looked at, so no onset is given. A clear window, in which it stays under 1 just above the plasmon, is looked for only where the plasmon lies under 5 eV.", "At 633 nm, by axis, ε is −8.3 + 24i across c and −3.7 + 11i along c. Depending on the polarisation, it reflects 64% across c and 52% along c, a contrast of 12 points.", "Between 0.5 and 5 eV, a small sphere of it in water absorbs with its most prominent peak at 3.48 eV, where its cross-section for each volume is 45 μm² per μm³ and ε is −1.3 + 6.8i for the polarisation that absorbs most. By 5 eV that cross-section has risen further, to 72. The sphere's plasmon needs ε₁ near −3.5 and a small ε₂.", "From 2.43 eV to 3.22 eV, ε₁ is negative for one polarisation and positive for another, and that is the widest of several such stretches. But to count as hyperbolic it has to be larger in size than ε₂ in both, and no such range is 0.05 eV wide. Within that stretch it comes nearest at 2.64 eV, where ε is −6.8 + 11i across c and 1.3 + 11i along c."]}, "run_times": {"this_property": ["r²SCAN single point with independent-particle optics (10 atoms, 294 k-points, 147-point k-mesh for the optics, 144 bands, k·p interpolation between the k-points): 66 s on 4 vCPUs (AMD EPYC)."]}}